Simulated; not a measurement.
{"formula": "CdF2", "space_group": "Fm-3m", "property": "relaxed structure and ground state", "method": {"name": "PBEsol", "program": "VASP 6.6.1", "in_general": "The crystal is relaxed with density functional theory in VASP, a plane-wave PAW code, using PBEsol, a GGA functional, with spin. DFT starts from a learned potential's guess (PET-MAD or PET-OMat) where that lies near the starting structure, and from the starting structure too where the guess goes far. A few collinear magnetic orders are tried wherever a moment survives, and the relaxation keeps the starting symmetry unless such an order lowers it. All this is at 0 K, for perfectly ordered crystals, without zero-point energy, spin–orbit coupling, a Hubbard U or long-range dispersion forces. VASP gives the energies, forces and stresses, and our own optimiser moves the atoms and the cell, with the stress corrected for the finite cutoff."}, "structure": {"cell": {"a": 5.382}, "sites": [["Cd", "4a", 0, 0, 0], ["F", "8c", 0.25, 0.25, 0.25]], "relaxed_in": "PBEsol", "starting_structure": "a measured one from the Crystallography Open Database", "before_relaxation": {"space_group": "Fm-3m", "cell": {"a": 5.388}, "sites": [["Cd", "4a", 0, 0, 0], ["F", "8c", 0.25, 0.25, 0.25]]}}, "values": {"volume_Å3_per_atom": 12.99, "density_g_per_cm3": 6.41, "formation_energy_eV_per_atom": -2.174, "band_gap_eV": 2.93, "least_direct_gap_eV": 3.41, "magnetic_order": "none"}, "measured": ["Measured at an unlisted temperature: a = 5.388 Å (Wyckoff, Crystal Structures, volume 1, 1963; COD 9009006). The relaxed volume is 0.3% smaller."], "notes_on_the_results": {"notes": ["Relaxed CdF₂: space group Fm-3m, 3 atoms in the primitive cell, 12.99 Å³ per atom, 6.41 g/cm³", "Neighbours: Cd has 8 F at 2.33 Å [CdF₈ cube]. F has 4 Cd at 2.33 Å. The shortest Cd–Cd distance is 3.81 Å.", "Formation energy: −2.174 eV per atom, from hcp Cd (space group P6_3/mmc) and F₂ molecules.", "Magnetism: no moments survive from a start with parallel spins.", "Band gap (PBEsol): 2.93 eV, indirect, from W to Γ. The least direct gap is 3.41 eV, at Γ."]}, "run_times": {"this_calculation": ["VASP, PBEsol single point, 2 runs (3 atoms): 6 s (8×8×8 k-mesh) and 7 s (5×5×5 k-mesh, spin-polarised, light settings) on 16 vCPUs (AMD EPYC).", "The learned potential PET-OMat, finite-difference Hessian to precondition DFT's relaxation (3 atoms): 10 s on 4 vCPUs (AMD EPYC).", "VASP, PBEsol relaxation (3 atoms, 5×5×5 k-mesh, 3 steps): 13 s on 16 vCPUs (AMD EPYC).", "VASP, PBEsol single point with band energies (3 atoms, 6×6×6 k-mesh, bands at 83 k-points): 13 s on 16 vCPUs (AMD EPYC).", "Together these used 11 vCPU-minutes."]}}